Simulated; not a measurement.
{"formula": "Mg2AgZn", "space_group": "P4/mmm", "property": "electric field gradients and quadrupole couplings", "method": {"name": "r²SCAN", "program": "dft", "known_error": "In our tests on 74 crystals, 83 quadrupole couplings of various elements lay typically 10% from the measured ones, and within 25% four times in five, though small ones can be far off."}, "notes": ["The gradients are for atoms at rest. Vzz is the tensor's principal value of largest size. A coupling is the size of eQVzz/h, for the isotope's tabulated quadrupole moment Q (Stone, IAEA, INDC(NDS)-0833, 2021)."], "caution": "Some of these results are doubtful; see the notes after them.", "structure": {"cell": {"a": 4.645, "c": 3.279}, "sites": [["Mg", "2e", 0, 0.5, 0.5], ["Ag", "1a", 0, 0, 0], ["Zn", "1c", 0.5, 0.5, 0]], "relaxed_in": "r²SCAN", "starting_structure": "a calculated one from the Alexandria database"}, "values": {"sites": {"Mg": {"Vzz_1e21_V_per_m2": -0.27, "asymmetry": 0.83, "isotope": "25Mg", "quadrupole_coupling_size_MHz": 1.31, "highest_NQR_line_MHz": 0.356}, "Ag": {"Vzz_1e21_V_per_m2": -0.9, "asymmetry": 0.0}, "Zn": {"Vzz_1e21_V_per_m2": 0.12, "asymmetry": 0.0, "Vzz_axis": "along c", "isotope": "67Zn", "quadrupole_coupling_size_MHz": 0.344, "highest_NQR_line_MHz": 0.103}}}, "ground_state": {"method": "r²SCAN", "program": "dft", "energy_above_hull_meV_per_atom": 32, "magnetic_order": "none"}, "notes_on_the_results": {"notes": ["At Zn, a coarser mesh of k-points changes the gradient by 9%.", "At Mg and Ag, a coarser mesh of k-points may change the gradient by up to a quarter, or by 0.04 × 10²¹ V/m² where it is small.", "Where the asymmetry is near 1, Vzz's sign and axis say little.", "The remaining notes are on the crystal's structure and ground state.", "The crystal's relaxation began in space group Cmmm with 4 atoms in the primitive cell, and ended within 0.03 Å of the higher symmetry of space group P4/mmm."]}, "run_times": {"this_property": ["r²SCAN single point with electric field gradients, 2 runs (4 atoms): 8 s (5,508 k-points) and 19 s (13,824 k-points) on 16 vCPUs (AMD EPYC)."]}}